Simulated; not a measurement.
{"formula": "TaNb2C2", "space_group": "Immm", "property": "relaxed structure and formation energy", "method": {"name": "r²SCAN", "program": "dft", "known_error": "On alloys and other crystals with few anions or none in our tests, it missed measured formation enthalpies by 0.05 eV per atom and volumes by 1.5% on average. Its competing phases and elements may have used one too. Put on one zero, their energies agreed within 0.13 meV per atom in nine of ten, but about one magnetic run in fifty ended in another state."}, "notes": ["A learned potential took the relaxation's first steps, and DFT finished it. No distortion of lower symmetry was looked for, except any that an order of spins or orbitals brings, so the crystal may be unstable against one.", "The values with spin–orbit coupling rest on a further run, with no atom moved. All the others leave it out.", "The hull is built from a list of measured and predicted phases of these elements, in the same method. Most of those were relaxed by a learned potential and then loosely by DFT, which in a few left the potential's cell as it was.", "In our tests the cohesive energies of 22 transition metals missed by 0.4 eV per atom on average, and a compound carries its elements' errors in proportion.", "The states at the Fermi level are averaged over about 0.1 eV.", "The formation energy is relative to bcc Ta, bcc Nb and graphite.", "Our list of phases has no other structure of this formula, so none was compared."], "values": {"formation_energy_eV_per_atom": -0.642, "energy_above_hull_meV_per_atom": 42, "cohesive_energy_eV_per_atom": 7.85, "band_gap_eV": 0.0, "states_at_fermi_level_per_eV_per_atom": 0.34, "unenhanced_sommerfeld_coefficient_mJ_per_K2_per_mol_of_atoms": 0.8, "density_g_per_cm3": 9.94, "volume_Å3_per_atom": 13.05, "magnetic_order": "none", "formation_energy_with_spin_orbit_eV_per_atom": -0.643, "band_gap_with_spin_orbit_eV": 0.0, "states_at_fermi_level_with_spin_orbit_per_eV_per_atom": 0.34, "dimensions_of_bonding": 3, "is_polar": false, "nearest_neighbours_Å": {"Nb–C": 2.14, "Ta–C": 2.2}, "neighbours": {"Ta": "4 C at 2.20 Å, 10 Nb (2 at 3.03 and 8 at 3.19 Å) and 2 Ta at 3.11 Å", "Nb": "4 C (2 at 2.14 and 2 at 2.25 Å), 5 Ta (1 at 3.03 and 4 at 3.19 Å) and 7 Nb (4 at 3.07, 2 at 3.11 and 1 at 3.28 Å)", "C": "4 Nb (2 at 2.14 and 2 at 2.25 Å) and 2 Ta at 2.20 Å"}, "lowest_mixture_of_other_formulas": [{"formula": "Nb6C5", "space_group": "P3_112", "share_of_atoms": 0.55, "formation_energy_eV_per_atom": -0.702, "structure_is_by_analogy": true}, {"formula": "Ta2C", "space_group": "P-3m1", "share_of_atoms": 0.3, "formation_energy_eV_per_atom": -0.698, "structure_is_from": "the Materials Project"}, {"formula": "Nb2C", "space_group": "Pnma", "share_of_atoms": 0.15, "formation_energy_eV_per_atom": -0.591, "structure_is_from": "the Materials Project"}], "energy_above_that_mixture_meV_per_atom": 42}, "structure": {"cell": {"a": 3.106, "b": 4.499, "c": 9.339}, "sites": [["Ta", "2a", 0, 0, 0], ["Nb", "4i", 0, 0, 0.3243], ["C", "4j", 0.5, 0, 0.1662]], "relaxed_in": "r²SCAN", "before_relaxation": {"source": "a calculated one from the Alexandria database", "space_group": "Immm", "cell": {"a": 3.126, "b": 4.513, "c": 9.392}, "sites": [["Ta", "2a", 0, 0, 0], ["Nb", "4i", 0, 0, 0.3242], ["C", "4j", 0.5, 0, 0.1655]]}}, "notes_on_the_results": {"notes": ["Through its 4 C, Ta shares edges with 2 Ta and 2 Nb, and corners with 12 Nb. Through its 4 C, Nb shares edges with 1 Ta and 4 Nb, and corners with 6 Ta and 4 Nb (Nb–C–Nb 93 to 176°).", "No lower state came from starting with parallel spins."]}, "run_times": {"relaxation_and_ground_state": ["The learned potential PET-MAD, first guess at the structure, which DFT may not use (5 atoms): 13 s on 4 vCPUs (AMD EPYC).", "r²SCAN single point, 5 runs (5 atoms): from 6 s (480 k-points, light settings) to 12 s (1,536 k-points) on 4 vCPUs (AMD EPYC), summing to 43 s.", "r²SCAN relaxation (5 atoms, 560 k-points, 6 steps): 13 s on 4 vCPUs (AMD EPYC).", "r²SCAN relaxation (5 atoms, 1,536 k-points, 4 steps): 7 s on 16 vCPUs (AMD EPYC).", "r²SCAN single point with band energies (5 atoms, 648 k-points, bands at 478 k-points): 17 s on 4 vCPUs (AMD EPYC).", "r²SCAN single point with density of states (5 atoms, 384 k-points, 3,072-point k-mesh for the density of states): 13 s on 4 vCPUs (AMD EPYC).", "r²SCAN+SOC single point with density of states (5 atoms, 384 k-points, 3,072-point k-mesh for the density of states): 14 s on 16 vCPUs (AMD EPYC).", "Together these used 12 vCPU-minutes."]}}